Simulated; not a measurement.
{"formula": "C12H9Cl2N5OZn2", "space_group": "C2/c", "property": "electric field gradients and quadrupole couplings", "method": {"name": "r²SCAN+rVV10", "program": "dft", "known_error": "In our tests on 74 crystals, 83 quadrupole couplings of various elements lay typically 10% from the measured ones, and within 25% four times in five, though small ones can be far off."}, "notes": ["The gradients are for atoms at rest. Vzz is the tensor's principal value of largest size. A coupling is the size of eQVzz/h, for the isotope's tabulated quadrupole moment Q (Stone, IAEA, INDC(NDS)-0833, 2021). A site's number counts its element's sites in the structure's order.", "Our tests had no ²H, and no ¹⁴N in a molecule. Where water or a CH₃, NH₃ or NH₄ group turns, a measured coupling is an average, and can be far smaller.", "The remaining notes are on the crystal's structure and ground state.", "The gap in r²SCAN+rVV10 is typically 20 to 30% too narrow, by our tests."], "caution": "Some of these results are doubtful; see the notes after them.", "structure": {"cell": {"a": 12.065, "b": 7.774, "c": 15.527, "beta": 104.2}, "sites": [["Zn", "8f", 0.0526, 0.1615, 0.1641], ["C", "8f", 0.0128, 0.2067, 0.5304], ["C", "8f", 0.0259, 0.2328, 0.6903], ["C", "8f", 0.0621, 0.2845, 0.6112], ["C", "8f", 0.1246, 0.3645, 0.4581], ["C", "8f", 0.1443, 0.4118, 0.6134], ["C", "8f", 0.1756, 0.4515, 0.5356], ["O", "4e", 0, 0.2948, 0.25], ["N", "4e", 0, 0.6597, 0.25], ["N", "8f", 0.016, 0.0677, 0.711], ["N", "8f", 0.0436, 0.245, 0.4556], ["H", "4e", 0, 0.421, 0.25], ["H", "8f", 0.0567, 0.1156, 0.9756], ["H", "8f", 0.1466, 0.3923, 0.3959], ["H", "8f", 0.1832, 0.4766, 0.6754], ["H", "8f", 0.2376, 0.4486, 0.0341], ["Cl", "8f", 0.2288, 0.1545, 0.1461]], "relaxed_in": "r²SCAN+rVV10", "starting_structure": "a measured one from the Crystallography Open Database"}, "values": {"sites": {"Zn": {"Vzz_1e21_V_per_m2": 3.96, "asymmetry": 0.87, "isotope": "67Zn", "quadrupole_coupling_size_MHz": 11.7, "highest_NQR_line_MHz": 3.16}, "C1": {"Vzz_1e21_V_per_m2": 2.77, "asymmetry": 0.81}, "C2": {"Vzz_1e21_V_per_m2": -1.41, "asymmetry": 0.69}, "C3": {"Vzz_1e21_V_per_m2": 2.4, "asymmetry": 0.47}, "C4": {"Vzz_1e21_V_per_m2": 3.29, "asymmetry": 0.92}, "C5": {"Vzz_1e21_V_per_m2": 4.15, "asymmetry": 0.14}, "C6": {"Vzz_1e21_V_per_m2": 3.29, "asymmetry": 0.07}, "O": {"Vzz_1e21_V_per_m2": -10.5, "asymmetry": 0.85, "isotope": "17O", "quadrupole_coupling_size_MHz": 6.49, "highest_NQR_line_MHz": 1.76}, "N1": {"Vzz_1e21_V_per_m2": -6.66, "asymmetry": 0.29, "isotope": "14N", "quadrupole_coupling_size_MHz": 3.29, "highest_NQR_line_MHz": 2.71}, "N2": {"Vzz_1e21_V_per_m2": 6.61, "asymmetry": 0.51, "isotope": "14N", "quadrupole_coupling_size_MHz": 3.27, "highest_NQR_line_MHz": 2.87}, "N3": {"Vzz_1e21_V_per_m2": -6.16, "asymmetry": 0.13, "isotope": "14N", "quadrupole_coupling_size_MHz": 3.04, "highest_NQR_line_MHz": 2.39}, "H1": {"Vzz_1e21_V_per_m2": 3.36, "asymmetry": 0.09, "isotope": "2H", "quadrupole_coupling_size_MHz": 0.232, "highest_NQR_line_MHz": 0.18}, "H2": {"Vzz_1e21_V_per_m2": 2.78, "asymmetry": 0.08, "isotope": "2H", "quadrupole_coupling_size_MHz": 0.192, "highest_NQR_line_MHz": 0.148}, "H3": {"Vzz_1e21_V_per_m2": 2.71, "asymmetry": 0.06, "isotope": "2H", "quadrupole_coupling_size_MHz": 0.187, "highest_NQR_line_MHz": 0.143}, "H4": {"Vzz_1e21_V_per_m2": 2.75, "asymmetry": 0.03, "isotope": "2H", "quadrupole_coupling_size_MHz": 0.19, "highest_NQR_line_MHz": 0.144}, "H5": {"Vzz_1e21_V_per_m2": 2.86, "asymmetry": 0.04, "isotope": "2H", "quadrupole_coupling_size_MHz": 0.197, "highest_NQR_line_MHz": 0.15}, "Cl": {"Vzz_1e21_V_per_m2": 11.1, "asymmetry": 0.13, "Vzz_axis": "towards a neighbouring Zn", "isotope": "35Cl", "quadrupole_coupling_size_MHz": 22.0, "highest_NQR_line_MHz": 11.0}}}, "ground_state": {"method": "r²SCAN+rVV10", "program": "dft", "energy_above_hull_meV_per_atom": 196, "magnetic_order": "none"}, "notes_on_the_results": {"notes": ["Among the atoms of Cl, Vzz lies along 2 different directions.", "By Löwdin's projections, Cl's p orbital along the axis of Vzz holds 1.80 electrons, and the two across it 1.96 each on average. These counts move charge from anions to cations, so they compare only between sites with like neighbours, and to about 0.03 electron. In our tests an imbalance of under 0.2 electron followed the gradient poorly.", "Where the asymmetry is near 1, Vzz's sign and axis say little."]}, "run_times": {"this_property": ["r²SCAN+rVV10 single point with electric field gradients (62 atoms, 60 k-points): 24 s on 16 vCPUs (AMD EPYC).", "r²SCAN+rVV10 single point (62 atoms, 60 k-points): 35 s on 16 vCPUs (AMD EPYC).", "Together these used 16 vCPU-minutes."]}}